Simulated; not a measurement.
{"formula": "Sr4CoHfO8", "space_group": "Cmmm", "property": "refractive index and optical absorption", "method": {"name": "r²SCAN+U by independent particles, moved to HSE06's gap, without excitons, local fields, phonons or spin–orbit coupling", "program": "dft", "known_error": "We have no test on magnets, and in our tests on 54 other crystals with direct gaps over 1.2 eV, it missed the refractive index measured below the gap by 3% on average."}, "notes": ["In a magnet one shift for all transitions is crude, and those within an ion's own shell, which colour many such crystals, are missing. Its magnetic order, with its orbitals, has less symmetry than the given structure, and so adds to any difference between polarisations. Domains, or warmth, would average that part out.", "The onsets share the error of HSE06's gap. In our tests on 44 magnetic insulators of 3d metals, HSE06 missed the measured gap, mostly an edge of absorption, by 0.7 eV on average, and was usually too wide.", "The remaining notes are on the crystal's structure and ground state.", "In our tests on oxides, the gap in r²SCAN with a U missed measured ones by 0.5 eV on average, and was about as often too wide as too narrow.", "r²SCAN+U can choose the wrong magnetic order, or give one to a crystal that really has none."], "caution": "Some of these results are doubtful; see the notes after them.", "structure": {"cell": {"a": 5.511, "b": 12.656, "c": 5.507}, "sites": [["Sr", "4i", 0, 0.3529, 0], ["Sr", "4j", 0, 0.1439, 0.5], ["Co", "2a", 0, 0, 0], ["Hf", "2c", 0.5, 0, 0.5], ["O", "4i", 0, 0.1541, 0], ["O", "4j", 0, 0.3354, 0.5], ["O", "8o", 0.2398, 0, 0.2382]], "relaxed_in": "r²SCAN+U (U = 2.3 eV on Co)", "starting_structure": "a guess, made by putting other elements into another crystal's structure, and relaxing or resizing it with learned potentials"}, "values": {"refractive_index_at_long_wavelengths": 2.11, "electronic_permittivity": 4.44, "refractive_index_at_589_nm": 2.22, "refractive_index_at_589_nm_by_polarisation": {"along a": 2.19, "along b": 2.28, "along c": 2.18}, "birefringence_at_long_wavelengths": 0.071, "birefringence_at_589_nm": 0.1, "abbe_number": 11, "onset_of_direct_absorption_at_1_per_μm_eV": 3.09, "onset_above_band_gap_eV": 0.18, "onset_of_direct_absorption_at_10_per_μm_eV": 3.35, "direct_absorption_at_589_nm_per_μm": 0, "efficiency_of_an_ideal_solar_cell_0.5_μm_thick_by_direct_absorption_percent": 3.8}, "ground_state": {"method": "r²SCAN+U", "program": "dft", "energy_above_hull_meV_per_atom": 5, "magnetic_order": "antiferromagnetic"}, "notes_on_the_results": {"notes": ["Every transition is moved up by 1.16 eV, which makes the least direct gap 2.92 eV, as in HSE06. That is also its band gap, to within 0.02 eV.", "The transition across r²SCAN+U's least direct gap is forbidden or nearly so: its Kane energy 2|p|²/m is under 0.01 eV. The first transition at that point whose mean Kane energy is 1 eV or more lies 0.51 eV higher.", "The polarisations' onsets lie close together: their spread, from where one reaches 1 per μm to where all do, is 0.05 eV.", "Up to 10 eV, the mean ε₂, smoothed, has peaks of 4.1 at 3.8 eV, 2.8 at 6.4 eV and 4.4 at 8.3 eV.", "Sunlight (AM1.5G) offers 2.4 mA/cm² above the band gap of 2.91 eV, of which a film 500 nm thick on a mirror, with no reflection at its front, absorbs 1.6. With only the radiative loss of a perfect absorber with that gap, a film's efficiency would be 3.8%.", "The order of its spins splits polarisations that the given structure makes alike, so the spread of the onsets is unsure, and the birefringence may owe something to that order."]}, "run_times": {"this_property": ["HSE06 single point with band energies (28 atoms, 18 k-points, bands at 6 k-points, spin-polarised): 4.8 min on 16 vCPUs (AMD EPYC).", "r²SCAN+U single point with independent-particle optics, 2 runs (28 atoms, 120 k-points, spin-polarised): 1.9 min (1 k-point for the optics, 100 empty bands) and 40 min (143 empty bands) on 16 vCPUs (AMD EPYC).", "Together these used 12 vCPU-hours."]}}